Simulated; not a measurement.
{"formula": "RuAs2", "space_group": "Pnnm", "property": "the gap and the moments in a hybrid functional", "method": {"name": "a hybrid functional, starting from the crystal as relaxed in r²SCAN", "program": "dft", "settings": {"hybrid": "PBE0"}, "run_in": "PBE0", "as_run": ["The DFT code calculated the crystal as relaxed in r²SCAN, with no atom moved, in PBE0, which has 25% exact exchange at every range, with the rest of exchange and correlation from PBE."], "in_general": "Bands and any moments are made self-consistent in the hybrid from the ground state's magnetic order, with atoms held and without spin–orbit coupling. The less a crystal screens, the more exact exchange it needs. In our tests against 125 nonmagnetic solids' measured gaps, HSE06 was mostly nearer where PBE0 gave under 5 eV, which averaged 0.5 too wide. PBE0 was nearer above. Beyond 6.5 eV both fell short. The DFT code gives the levels and the moments, and our own scripts find the band edges among them."}, "notes": ["The DFT code calculated the crystal as relaxed in r²SCAN, with no atom moved, in PBE0, which has 25% exact exchange at every range, with the rest of exchange and correlation from PBE."], "structure": {"cell": {"a": 5.435, "b": 6.202, "c": 3.001}, "sites": [["Ru", "2a", 0, 0, 0], ["As", "4g", 0.1708, 0.3668, 0]], "relaxed_in": "r²SCAN", "starting_structure": "a measured one from the Crystallography Open Database"}, "values": {"band_gap_by_PBE0_in_eV": 1.58}, "notes_on_the_results": {"notes": ["Band gap (PBE0): 1.58 eV, indirect, from a point near k = (0.5, 0.5, 0.16) to a point near k = (0, 0, 0.22). The least direct gap is 2.21 eV, at a point near k = (0, 0.24, 0.25). r²SCAN's own gap is 0.57 eV, and its least direct gap is 0.95 eV. Here k is in the reciprocal axes of the conventional cell."]}, "run_times": {"this_calculation": ["PBE0 single point (6 atoms, 225 k-points): 16 s on 16 vCPUs (AMD EPYC).", "PBE0 single point with band energies (6 atoms, 225 k-points, bands at 10 k-points): 24 s on 16 vCPUs (AMD EPYC).", "Together these used 11 vCPU-minutes."]}}